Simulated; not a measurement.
{"formula": "AgAu2SnTe4", "space_group": "I-42m", "property": "orbital make-up of the electronic states", "method": {"name": "r²SCAN+rVV10, with Löwdin's projections of the states", "program": "our DFT code", "known_error": "In our tests on 61 crystals, our DFT code and VASP agreed within 0.05 eV on a centre and 1 point on a share nine times in ten, but another choice of orbitals often changes a share by 10 to 60% of itself, and typically moves a centre by 0.1 eV, or by 0.3 for an early metal's d and 0.7 for a metal's p."}, "notes": ["Our DFT code projects the states on free atoms' orbitals, made orthogonal by Löwdin's method, and our own script averages over energy, so counts and shares are approximate.", "A shell's centre is the mean energy of the middle 80% of its filled states, over all its element's atoms, and its marks are the means around their 10% and 90% points. Its count includes its share of the bonds, so a formally empty shell has one too.", "Energies are from the Fermi level, and states are counted down to −12 eV, or −17 for Sn 5s, Sn 5p, Te 5s and Te 5p. A shell may have gaps between its marks, so its centre is a mean and needn't be a level. Weight in a distant band can pull a mark far out, and the centre too.", "Densities of states are of both spins, and are converged to about 5%, except beside narrow peaks and in dips. Those at the Fermi level are averaged over about 0.1 eV, so beside a steep edge they take in its tail.", "The rest of the states lies in shells that aren't named, such as most elements' outer s, or in no orbital, as between the atoms. Most metals' empty p shells aren't projected on, so their neighbours' counts and shares take in part of that weight.", "These states are calculated without spin–orbit coupling, which would split Au 5d, Sn 5p and Te 5p."], "structure": {"cell": {"a": 6.302, "c": 12.692}, "sites": [["Ag", "2a", 0, 0, 0], ["Au", "4d", 0, 0.5, 0.25], ["Sn", "2b", 0, 0, 0.5], ["Te", "8i", 0.2456, 0.2456, 0.1303]], "relaxed_in": "r²SCAN+rVV10", "starting_structure": "a calculated one from the Alexandria database"}, "values": {"filled_shells": {"Ag 4d": {"electrons_per_atom": 9.8, "centre_eV": -4.25, "lower_mark_eV": -5.1, "upper_mark_eV": -2.7}, "Au 5d": {"electrons_per_atom": 9.7, "centre_eV": -4.07, "lower_mark_eV": -5.1, "upper_mark_eV": -1.9}, "Sn 5s": {"electrons_per_atom": 1.5, "centre_eV": -7.95, "lower_mark_eV": -12.3, "upper_mark_eV": -4.0}, "Sn 5p": {"electrons_per_atom": 2.2, "centre_eV": null, "lower_mark_eV": null, "upper_mark_eV": -1.4}, "Te 5s": {"electrons_per_atom": 1.8, "centre_eV": -11.6, "lower_mark_eV": -12.3, "upper_mark_eV": -6.5}, "Te 5p": {"electrons_per_atom": 4.4, "centre_eV": -3.06, "lower_mark_eV": -5.5, "upper_mark_eV": -0.6}}, "states_at_the_fermi_level_per_eV_per_atom": 0.44, "mean_states_per_eV_per_atom_in_ranges_from_the_fermi_level": {"−1.5 to 0 eV": 0.64, "−0.3 to 0 eV": 0.62, "0 to 0.3 eV": 0.29, "0 to 1.5 eV": 0.23}, "shares_at_the_fermi_level_percent": {"Te 5p": 70, "Au 5d": 18, "Ag 4d": 4, "Sn 5p": 2, "Te 5s": 1, "the rest": 5}, "states_at_the_fermi_level_per_eV_per_atom_of_its_element": {"Ag 4d": 0.15, "Au 5d": 0.32, "Sn 5s": 0.014, "Sn 5p": 0.068, "Te 5s": 0.007, "Te 5p": 0.62}}, "ground_state": {"method": "r²SCAN+rVV10", "program": "our DFT code", "energy_above_hull_meV_per_atom": 89, "magnetic_order": "none"}, "notes_on_the_results": {"notes": ["Part of Sn 5p lies far down, among the s bands, which pull its lower mark down to −11.7 eV, and can pull its centre too, which comes out at −4.32 eV, so neither is given as a value.", "Within 1.5 eV of the Fermi level the density of states, per eV and atom and averaged over about 0.1 eV, is highest (0.80) at −1.30 eV. Within 1.5 eV of the Fermi level it is lowest (0.039) at +0.70 eV."]}, "run_times": {"this_property": ["Our DFT code, r²SCAN+rVV10 single point with density of states (8 atoms, 7×7×7 k-mesh, 12×12×12 k-mesh for the density of states): 34 s on 16 vCPUs (AMD EPYC)."]}}